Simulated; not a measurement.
{"formula": "Sr2CoRhO5", "space_group": "Cmc2_1", "property": "a calculation that gave no result", "of": {"calculation": "a slab", "settings": {"faces": 3, "most_electrons": 3000, "hybrid_electrons": 1200, "states": true, "thickness": 12, "hybrid": true}, "face": "(0 2 1)", "cut": "2 of 2"}, "method": {"name": "a slab, for the crystal as relaxed in r²SCAN+U (U = 2.3 eV on Co)", "program": "dft"}, "notes": ["The remaining notes are on the crystal's structure and ground state.", "In our tests on oxides, the gap in r²SCAN with a U missed measured ones by 0.5 eV on average, and was about as often too wide as too narrow.", "r²SCAN+U can choose the wrong magnetic order, or give one to a crystal that really has none."], "caution": "Some of these results are doubtful; see the notes after them.", "structure": {"cell": {"a": 3.314, "b": 13.695, "c": 10.189}, "sites": [["Sr", "4a", 0, 0.1104, 0], ["Sr", "4a", 0, 0.1426, 0.3706], ["Co", "4a", 0, 0.4617, 0.2268], ["Rh", "4a", 0, 0.2086, 0.6589], ["O", "4a", 0, 0.0587, 0.6384], ["O", "4a", 0, 0.2847, 0.0341], ["O", "4a", 0, 0.3158, 0.2834], ["O", "4a", 0, 0.3626, 0.6783], ["O", "4a", 0, 0.5027, 0.3919]], "relaxed_in": "r²SCAN+U (U = 2.3 eV on Co)", "starting_structure": "a calculated one from the Alexandria database"}, "ground_state": {"method": "r²SCAN+U", "program": "dft", "energy_above_hull_meV_per_atom": 59, "magnetic_order": "antiferromagnetic"}, "notes_on_the_results": {"notes": ["Those differ slightly, which adds to the error of any difference between the runs, and can by itself fail a check.", "The slab of (0 2 1) gave no values. A run needed more time or memory than it was given."]}, "run_times": {"this_calculation": ["The learned potential PET-OMat, first guess at the structure, which DFT may not use (36 atoms): 13 s on 4 vCPUs (AMD EPYC).", "The learned potential PET-OMat, screening and relaxations of candidate slabs, 4 runs: from 75 s (at most 96 atoms, 1 face) to 7.5 min (at most 200 atoms, 6 faces) on 16 vCPUs (AMD EPYC), summing to 16 min.", "r²SCAN+U relaxation in a fixed cell, 3 runs (spin-polarised): from 4.0 min (36 atoms, 75 k-points, 6 steps) to 15 min (108 atoms, 12 k-points, cell with vacuum, 5 steps) on 16 vCPUs (Intel Xeon), summing to 28 min.", "r²SCAN+U single point, 7 runs (spin-polarised): from 68 s (36 atoms, 80 k-points) to 13 min (108 atoms, 20 k-points, cell with vacuum) on 16 vCPUs (Intel Xeon), summing to 33 min.", "r²SCAN+U single point (108 atoms, 72 k-points, spin-polarised, cell with vacuum): 22 min on 32 vCPUs (Intel Xeon).", "r²SCAN+U single point with band energies, 3 runs (spin-polarised): from 22 s (36 atoms, 20 k-points, bands at 1 k-point) to 17 min (108 atoms, 15 k-points, bands at 17 k-points, cell with vacuum) on 16 vCPUs (Intel Xeon), summing to 19 min.", "HSE06 single point with band energies (36 atoms, 20 k-points, bands at 3 k-points, spin-polarised): 77 s on 32 vCPUs (Intel Xeon).", "HSE06 single point (72 atoms, 6 k-points, spin-polarised, cell with vacuum): 2.8 h on 32 vCPUs (Intel Xeon).", "r²SCAN+U single point (108 atoms, 20 k-points, spin-polarised, cell with vacuum): 91 min on 32 vCPUs (Intel Xeon).", "r²SCAN+U single point, out of memory, 3 runs (108 atoms, spin-polarised, cell with vacuum): from 7 s (72 k-points) to 10 s (15 k-points) on 32 vCPUs (Intel Xeon), summing to 26 s.", "r²SCAN+U single point, with its SCF unconverged, 4 runs (108 atoms, 15 k-points, spin-polarised, cell with vacuum): 39 min to 3.9 h each on 32 vCPUs (Intel Xeon), summing to 7.3 h.", "Together these used 409 vCPU-hours."]}}